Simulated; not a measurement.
{"formula": "SrCrP2O7", "space_group": "P2_1/c", "property": "phonon spectrum", "method": {"name": "harmonic phonons by finite displacements in r²SCAN+U", "program": "The DFT code for the forces and phonopy 4.13 for the interpolation, with our own scripts for the force constants and sums", "known_error": "In our tests of r²SCAN on magnetic insulators, mostly with a U, the highest optical frequency at Γ, without any longitudinal shift, was typically 1% from the measured one and at worst 35% (17 crystals), and the entropy, which lacks the spins' part, up to 22% too low (4)."}, "notes": ["The force constants are from frozen waves at 8 distinct wavevectors, on a superlattice that is at least 10 Å across.", "The LO–TO splitting is from Born charges and ε∞ found by perturbation theory with PBEsol+U, on the crystal as relaxed in PBEsol+U, with a U of 2.8 eV on Cr, so the longitudinal modes and the highest frequency are less sure than the rest.", "The optical frequencies at Γ are without the shift of the longitudinal modes.", "The sums over the modes are given whether or not the crystal survives to each temperature, and leave out anharmonicity, thermal expansion and the spins' part.", "An instability between the calculated wavevectors could be missed, as could a weak one to a uniform strain.", "The Debye temperature is that of a Debye spectrum with the same mean frequency, and can lie far from the usual one, which rests on the sound waves.", "The dispersion's lines are in the reciprocal axes of the conventional cell, and run from Γ up to the wave that doubles the primitive cell. A point with * is interpolated, which is least sure for the lowest branches, and can make a real mode imaginary. At ζ = 0 the longitudinal modes have their shift for that direction. Only the lowest and the highest modes are listed, and … stands for the rest.", "Wavevectors q are in the reciprocal axes of the conventional cell.", "The remaining notes are on the crystal's structure and ground state.", "In our tests on oxides, the gap in r²SCAN with a U missed measured ones by 0.5 eV on average, and was about as often too wide as too narrow.", "r²SCAN+U can choose the wrong magnetic order, or give one to a crystal that really has none."], "values": {"has_imaginary_modes": false, "highest_frequency_cm-1": 1201, "optical_frequencies_at_gamma_cm-1": [60, 79, 91, 93, 98, 100, 103, 106, 110, 114, 115, 121, 123, 123, 124, 127, 133, 136, 137, 140, 145, 145, 146, 153, 157, 169, 170, 171, 172, 173, 174, 175, 179, 187, 190, 195, 196, 198, 204, 210, 213, 215, 218, 241, 244, 246, 249, 257, 272, 278, 291, 295, 309, 323, 328, 333, 337, 339, 350, 360, 365, 366, 370, 388, 389, 390, 396, 406, 406, 421, 424, 433, 436, 488, 490, 495, 495, 512, 520, 527, 528, 534, 536, 537, 538, 556, 556, 557, 574, 590, 593, 594, 597, 622, 628, 635, 638, 738, 740, 758, 759, 929, 931, 940, 952, 993, 996, 1001, 1003, 1019, 1021, 1033, 1037, 1044, 1049, 1049, 1061, 1084, 1090, 1096, 1103, 1134, 1137, 1140, 1150, 1151, 1174, 1178, 1193], "highest_longitudinal_frequency_at_gamma_cm-1": 1201, "frequencies_at_zone_boundary_cm-1": {"q = (0, 0, 1/2)": [37, 37, 46, 46, 70, 70, 96, 96, 102, 102, 111, 111, 118, 118, 121, 121, 126, 126, 132, 132, 136, 136, 140, 140, 151, 151, 157, 157, 162, 162, 169, 169, 171, 171, 187, 187, 193, 193, 197, 197, 199, 199, 213, 213, 219, 219, 243, 243, 246, 246, 271, 271, 283, 283, 306, 306, 323, 323, 334, 334, 354, 354, 358, 358, 367, 367, 390, 390, 394, 394, 406, 406, 422, 422, 435, 435, 491, 491, 494, 494, 522, 522, 530, 530, 536, 536, 546, 546, 556, 556, 568, 568, 593, 593, 595, 595, 625, 625, 637, 637, 742, 742, 758, 758, 936, 936, 949, 949, 994, 994, 1003, 1003, 1026, 1026, 1038, 1038, 1047, 1047, 1061, 1061, 1087, 1087, 1100, 1100, 1136, 1136, 1150, 1150, 1175, 1175, 1192, 1192], "q = (0, 1/2, 0)": [48, 48, 67, 67, 85, 85, 95, 95, 105, 105, 108, 108, 117, 117, 124, 124, 130, 130, 135, 135, 140, 140, 146, 146, 151, 151, 156, 156, 160, 160, 168, 168, 177, 177, 180, 180, 189, 189, 197, 197, 207, 207, 213, 213, 220, 220, 228, 228, 249, 249, 277, 277, 293, 293, 303, 303, 307, 307, 322, 322, 351, 351, 356, 356, 370, 370, 380, 380, 396, 396, 406, 406, 435, 435, 438, 438, 488, 488, 497, 497, 516, 516, 534, 534, 543, 543, 551, 551, 563, 563, 571, 571, 589, 589, 594, 594, 623, 623, 628, 628, 747, 747, 758, 758, 930, 930, 963, 963, 993, 993, 1006, 1006, 1024, 1024, 1039, 1039, 1041, 1041, 1061, 1061, 1090, 1090, 1105, 1105, 1134, 1134, 1140, 1140, 1183, 1183, 1194, 1194], "q = (0, 1/2, 1/2)": [60, 60, 72, 72, 79, 79, 93, 93, 103, 103, 111, 111, 121, 121, 121, 121, 128, 128, 133, 133, 137, 137, 140, 140, 150, 150, 158, 158, 161, 161, 162, 162, 175, 175, 188, 188, 191, 191, 196, 196, 209, 209, 210, 210, 221, 221, 227, 227, 260, 260, 264, 264, 296, 296, 296, 296, 312, 312, 323, 323, 347, 347, 358, 358, 371, 371, 379, 379, 396, 396, 406, 406, 436, 436, 437, 437, 490, 490, 493, 493, 518, 518, 539, 539, 539, 539, 550, 550, 562, 562, 569, 569, 589, 589, 594, 594, 623, 623, 628, 628, 747, 747, 758, 758, 932, 932, 958, 958, 993, 993, 1003, 1003, 1031, 1031, 1036, 1036, 1042, 1042, 1061, 1061, 1091, 1091, 1102, 1102, 1134, 1134, 1140, 1140, 1189, 1189, 1189, 1189], "q = (1/2, 0, 0)": [63, 74, 80, 83, 86, 90, 93, 101, 101, 103, 105, 108, 110, 114, 119, 119, 124, 129, 134, 136, 138, 141, 148, 149, 154, 158, 159, 163, 164, 168, 177, 179, 187, 187, 190, 190, 192, 192, 193, 197, 205, 208, 209, 216, 224, 226, 231, 234, 248, 249, 254, 273, 281, 288, 295, 302, 319, 325, 335, 337, 341, 351, 359, 362, 369, 373, 384, 386, 394, 398, 404, 409, 429, 434, 435, 436, 489, 490, 496, 501, 520, 520, 520, 522, 536, 538, 540, 541, 547, 555, 560, 564, 591, 594, 599, 603, 622, 626, 629, 632, 745, 747, 750, 752, 929, 931, 932, 932, 997, 997, 998, 998, 1025, 1026, 1026, 1028, 1051, 1052, 1072, 1088, 1090, 1096, 1104, 1113, 1134, 1141, 1158, 1158, 1163, 1170, 1188, 1188], "q = (1/2, 0, 1/2)": [70, 70, 83, 83, 89, 89, 95, 95, 105, 105, 111, 111, 112, 112, 117, 117, 128, 128, 130, 130, 142, 142, 149, 149, 153, 153, 161, 161, 171, 171, 174, 174, 179, 179, 189, 189, 191, 191, 202, 202, 205, 205, 214, 214, 225, 225, 238, 238, 239, 239, 269, 269, 282, 282, 301, 301, 318, 318, 341, 341, 350, 350, 354, 354, 369, 369, 389, 389, 392, 392, 406, 406, 431, 431, 437, 437, 493, 493, 495, 495, 519, 519, 521, 521, 538, 538, 541, 541, 550, 550, 563, 563, 593, 593, 600, 600, 624, 624, 631, 631, 746, 746, 751, 751, 930, 930, 932, 932, 997, 997, 999, 999, 1026, 1026, 1028, 1028, 1051, 1051, 1079, 1079, 1092, 1092, 1109, 1109, 1139, 1139, 1161, 1161, 1165, 1165, 1187, 1187], "q = (1/2, 1/2, 0)": [73, 73, 89, 89, 94, 94, 97, 97, 102, 102, 110, 110, 120, 120, 124, 124, 131, 131, 141, 141, 143, 143, 146, 146, 152, 152, 164, 164, 170, 170, 176, 176, 179, 179, 184, 184, 190, 190, 203, 203, 210, 210, 212, 212, 222, 222, 224, 224, 245, 245, 276, 276, 292, 292, 301, 301, 307, 307, 326, 326, 343, 343, 360, 360, 366, 366, 379, 379, 396, 396, 406, 406, 436, 436, 443, 443, 487, 487, 499, 499, 521, 521, 526, 526, 541, 541, 543, 543, 556, 556, 571, 571, 593, 593, 597, 597, 619, 619, 620, 620, 749, 749, 750, 750, 930, 930, 941, 941, 995, 995, 997, 997, 1027, 1027, 1030, 1030, 1055, 1055, 1070, 1070, 1092, 1092, 1114, 1114, 1141, 1141, 1160, 1160, 1170, 1170, 1182, 1182], "q = (1/2, 1/2, 1/2)": [77, 77, 87, 87, 93, 93, 97, 97, 107, 107, 111, 111, 122, 122, 122, 122, 133, 133, 134, 134, 145, 145, 150, 150, 153, 153, 158, 158, 163, 163, 177, 177, 178, 178, 188, 188, 191, 191, 205, 205, 208, 208, 213, 213, 221, 221, 222, 222, 257, 257, 261, 261, 295, 295, 296, 296, 319, 319, 320, 320, 351, 351, 352, 352, 370, 370, 375, 375, 395, 395, 406, 406, 439, 439, 440, 440, 491, 491, 496, 496, 522, 522, 526, 526, 542, 542, 542, 542, 557, 557, 569, 569, 595, 595, 596, 596, 619, 619, 620, 620, 749, 749, 750, 750, 930, 930, 941, 941, 995, 995, 997, 997, 1028, 1028, 1029, 1029, 1055, 1055, 1069, 1069, 1097, 1097, 1107, 1107, 1148, 1148, 1155, 1155, 1173, 1173, 1180, 1180]}, "dispersion_cm-1": {"(ζ, 0, 0)": {"ζ = 0": [0, 0, 0, 60, 79, 91, 93, 98, 100, 103, 106, 110, 114, 115, 121, 123, 123, "…", 1151, 1160, 1174, 1193, 1198], "ζ = 1/4*": [42, 51, 70, 73, 79, 90, 95, 96, 101, 103, 109, 112, 115, 116, 117, "…", 1157, 1165, 1167, 1187, 1194], "ζ = 1/2": [63, 74, 80, 83, 86, 90, 93, 101, 101, 103, 105, 108, 110, 114, 119, "…", 1158, 1163, 1170, 1188, 1188]}, "(0, ζ, 0)": {"ζ = 0": [0, 0, 0, 60, 79, 91, 93, 98, 103, 103, 110, 113, 114, 115, 121, 123, 123, "…", 1150, 1174, 1178, 1183, 1201], "ζ = 1/4*": [24, 36, 56, 75, 80, 81, 85, 98, 105, 106, 110, 112, 117, 120, 123, "…", 1139, 1145, 1177, 1184, 1184, 1200], "ζ = 1/2": [48, 48, 67, 67, 85, 85, 95, 95, 105, 105, 108, 108, 117, 117, 124, 124, 130, 130, 135, 135, 140, 140, 146, 146, 151, 151, 156, 156, 160, 160, "…", 1105, 1105, 1134, 1134, 1140, 1140, 1183, 1183, 1194, 1194]}, "(0, 0, ζ)": {"ζ = 0": [0, 0, 0, 60, 79, 91, 93, 98, 100, 103, 106, 110, 114, 115, 121, 123, 123, "…", 1151, 1174, 1176, 1189, 1193], "ζ = 1/4*": [19, 23, 36, 54, 66, 93, 94, 97, 100, 102, 109, 110, 114, 118, 122, 122, "…", 1151, 1175, 1176, 1190, 1193], "ζ = 1/2": [37, 37, 46, 46, 70, 70, 96, 96, 102, 102, 111, 111, 118, 118, 121, 121, 126, 126, 132, 132, 136, 136, 140, 140, 151, 151, 157, 157, 162, 162, "…", 1100, 1100, 1136, 1136, 1150, 1150, 1175, 1175, 1192, 1192]}}, "density_of_states": {"bin_width_cm-1": 100, "percent_of_modes": [6, 24, 12, 11, 8, 12, 3, 3, 0, 5, 9, 7, 0]}, "mean_frequency_cm-1": 478, "mean_frequency_by_element_cm-1": {"Sr": 126, "Cr": 233, "P": 642, "O": 516}, "debye_temperature_of_the_mean_frequency_K": 917, "widest_gap_cm-1": 169, "branch_groups": [{"branches": 72, "range_cm-1": [0, 410], "kinetic_energy_percent": {"O": 56, "Sr": 17, "Cr": 16, "P": 11}}, {"branches": 4, "range_cm-1": [421, 443], "kinetic_energy_percent": {"O": 84}}, {"branches": 4, "range_cm-1": [487, 502], "kinetic_energy_percent": {"O": 88, "P": 11}}, {"branches": 12, "range_cm-1": [512, 574], "kinetic_energy_percent": {"O": 74, "P": 24}}, {"branches": 4, "range_cm-1": [589, 603], "kinetic_energy_percent": {"O": 79, "P": 18}}, {"branches": 4, "range_cm-1": [618, 638], "kinetic_energy_percent": {"O": 76, "P": 22}}, {"branches": 4, "range_cm-1": [738, 759], "kinetic_energy_percent": {"O": 55, "P": 45}}, {"branches": 4, "range_cm-1": [928, 969], "kinetic_energy_percent": {"O": 79, "P": 21}}, {"branches": 24, "range_cm-1": [993, 1201], "kinetic_energy_percent": {"O": 67, "P": 33}}], "zero_point_energy_meV_per_atom": 88.9, "vibrational_free_energy_meV_per_atom": {"50 K": 89, "100 K": 87, "200 K": 79, "298 K": 64, "600 K": -14, "1000 K": -168}, "vibrational_entropy_J_per_K_mol_atoms": {"50 K": 1.2, "100 K": 4.6, "200 K": 11.6, "298 K": 17.5, "600 K": 31.0, "1000 K": 42.6}, "isochoric_heat_capacity_J_per_K_mol_atoms": {"50 K": 2.8, "100 K": 7.3, "200 K": 13.0, "298 K": 16.5, "600 K": 21.6, "1000 K": 23.6}, "isochoric_specific_heat_at_298_K_J_per_g_K": 0.58, "mean_on_site_force_constant_N_per_m": {"Sr": 97, "Cr": 215, "P": 1019, "O": 357}, "rms_displacement_along_one_axis_at_298_K_Å": {"Sr": 0.09, "Cr": 0.082, "P": 0.074, "O": 0.097}, "rms_displacement_along_one_axis_at_0_K_Å": {"Sr": 0.042, "Cr": 0.043, "P": 0.041, "O": 0.059}, "rms_displacement_by_axis_at_298_K_Å": {"Sr": {"a": 0.084, "b": 0.093, "c": 0.09}, "Cr": {"a": 0.088, "b": 0.075, "c": 0.076}, "P": {"a": 0.076, "b": 0.073, "c": 0.071}, "O": {"a": 0.1, "b": 0.095, "c": 0.093}}}, "structure": {"cell": {"a": 5.441, "b": 8.302, "c": 13.639, "beta": 113.18}, "sites": [["Sr", "4e", 0.0081, 0.1574, 0.2215], ["Cr", "4e", 0.3206, 0.6448, 0.6108], ["P", "4e", 0.3285, 0.1973, 0.0141], ["P", "4e", 0.4072, 0.0389, 0.6612], ["O", "4e", 0.1244, 0.1815, 0.9013], ["O", "4e", 0.1842, 0.0616, 0.6995], ["O", "4e", 0.2577, 0.099, 0.0948], ["O", "4e", 0.3149, 0.1165, 0.5448], ["O", "4e", 0.3337, 0.6237, 0.7663], ["O", "4e", 0.3822, 0.6645, 0.472], ["O", "4e", 0.4748, 0.6351, 0.1498]], "relaxed_in": "r²SCAN+U (U = 1 eV on Cr)", "starting_structure": "a measured one from the Crystallography Open Database"}, "ground_state": {"method": "r²SCAN+U", "program": "dft", "energy_above_hull_meV_per_atom": 0, "magnetic_order": "antiferromagnetic"}, "notes_on_the_results": {"notes": ["The zone's boundary is listed only where a wave doubles the cell. The softest mode there has 34% of its kinetic energy on Sr, 33% on O, 18% on P and 14% on Cr, and moves the atoms mostly along b.", "The forces are those of its calculated antiferromagnetic order at 0 K."]}, "run_times": {"this_property": ["r²SCAN+U single point, 301 runs (spin-polarised): from 44 s (88 atoms, 16 k-points) to 7.7 min (176 atoms, 8 k-points) on 16 vCPUs, summing to 14 h.", "PBEsol+U single point, 3 runs (88 atoms, spin-polarised): from 62 s (12 k-points) to 91 s (36 k-points) on 4 vCPUs, summing to 3.8 min.", "PBEsol+U search for the lowest filling of the orbitals (88 atoms, 4 k-points, spin-polarised, light settings): 19 min on 4 vCPUs (AMD EPYC 7R43).", "PBEsol+U relaxation (88 atoms, 12 k-points, spin-polarised, 7 steps): 7 s on one H100 GPU.", "PBEsol+U single point with band energies (88 atoms, 36 k-points, bands at 35 k-points, spin-polarised): 7 s on one H100 GPU.", "PBEsol+U single point with band energies (88 atoms, 36 k-points, bands at 22 k-points, spin-polarised): 60 s on 16 vCPUs (Intel Xeon 6975P-C).", "PBEsol+U DFPT permittivity and Born charges with their ground state (88 atoms, 18 k-points, further k-points of its own for the field's response, spin-polarised): 3.2 min on 16 vCPUs (Intel Xeon 6975P-C).", "phonopy, phonon spectrum and thermal properties from given force constants (44 atoms): 16 s on 4 vCPUs (AMD EPYC).", "phonopy, phonon density of states from given force constants (44 atoms): 5 s on 4 vCPUs (AMD EPYC).", "phonopy, phonon dispersion from given force constants (44 atoms): 3 s on 4 vCPUs (AMD EPYC).", "Together these used 220 vCPU-hours and 14 s of an H100."]}}